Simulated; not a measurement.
{"formula": "WNiP8", "space_group": "P-31c", "property": "optical response and colour of a metal", "method": {"name": "r²SCAN", "program": "dft", "known_error": "In our tests on 21 metals, its reflectance near 633 nm missed the measured one by 4 percentage points in the median, but by 19 to 28 in copper, TiN and AuAl₂, and in an earlier test by 38 in VN."}, "notes": ["The spectrum is that of independent particles, without local fields or spin–orbit coupling. The free electrons' damping isn't calculated, but taken as 0.1 eV. The transitions between bands are smeared by 0.1 eV, and their lifetimes, which would smooth peaks and dips, are left out.", "A reflectance is a flat surface's at normal incidence, and the colour is that of its mirror reflection in daylight. They and ε are means over polarisations. The film is free-standing and has that mean ε, and the sunlight is AM1.5G. The sphere is far smaller than the wavelength, and a value for a range is a mean over photon energy.", "The lowest plasmon is taken as the first energy at which ε₁ rises through zero with an ε₂ under 2, or under 5 if that zero is sharp."], "values": {"unscreened_plasma_energy_of_free_electrons_eV": 1.77, "least_unscreened_plasma_energy_over_polarisations_eV": 1.61, "polarisation_of_plasmon_and_onset": "along c", "lowest_plasmon_eV": null, "interband_onset_eV": null, "reflectance_percent": {"450 nm": 47, "550 nm": 51, "633 nm": 52, "650 nm": 53}, "permittivity_at_633_nm": {"ε1": 8.7, "ε2": 22}, "interband_ε2": {"0.5 eV": 22, "0.75 eV": 23, "1 eV": 34, "1.25 eV": 28, "1.5 eV": 33, "2 eV": 22, "3 eV": 18, "5 eV": 17}, "colour_CIELAB": {"L*": 76, "a*": 0, "b*": 3, "C*": 3}, "sunlight_absorbed_by_an_opaque_piece_percent": 47, "daylight_through_a_10_nm_film_percent": 20, "width_of_hyperbolic_range_eV": 0.0, "absorption_of_a_small_sphere_in_water_um2_per_um3": {"400 to 700 nm": 10, "700 to 1350 nm": 3.1}, "mean_interband_ε2_from_800_to_2500_nm": 28}, "structure": {"cell": {"a": 6.231, "c": 8.758}, "sites": [["W", "2c", "1/3", "2/3", 0.25], ["Ni", "2b", 0, 0, 0], ["P", "4f", "1/3", "2/3", 0.5369], ["P", "12i", 0.0451, 0.3204, 0.6532]], "relaxed_in": "r²SCAN", "starting_structure": "a calculated one from the Materials Project"}, "ground_state": {"method": "r²SCAN", "program": "dft", "energy_above_hull_meV_per_atom": 15, "magnetic_order": "none"}, "notes_on_the_results": {"notes": ["The free electrons' plasma energy is 1.77 eV (1.6 across c and 2.1 along c). The plasmon is given for light polarised along c, where the crystal conducts best. That polarisation's ε₁ first rises through zero at 0.32 eV, but with an ε₂ of 51 that is too damped to count as a plasmon. That polarisation has no plasmon up to 20 eV.", "Up to 8 eV, the mean ε₂ of the transitions between bands has local peaks of 34 at 1.0 eV and 20 at 4.1 eV. For light polarised along c, the ε₂ of the transitions between bands is already over 1 at 0.3 eV, the lowest energy that is looked at, so no onset is given.", "The absorption of a small sphere of it in water has no strong, clear peak between 0.5 and 5 eV, but rises to 32 μm² per μm³ by 5 eV. The sphere's plasmon needs ε₁ near −3.5 and a small ε₂."]}, "run_times": {"this_property": ["r²SCAN single point with independent-particle optics (20 atoms, 245 k-points, 183 bands, k·p interpolation between the k-points): 45 s on 16 vCPUs (AMD EPYC)."]}}